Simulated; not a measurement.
{"series": "Knocking Si, kicked with any ligands of its own, off Si(111), with one H on each top Si atom, along the normal, after a modification (6 in the cell, or 5.2 per nm²)", "what_changes": "the modifier, and with it the site", "about": "These values are gathered from the members' own records, and the series may have further members that aren't given here. A pair of members is compared in the methods that have both. The methods disagree on it if two put it in opposite orders, each by more than any stated margin, and it's otherwise too close to tell if one is within that margin. Signs are counted likewise. A percentage is null where the mean size is within the margin. Agreement between methods doesn't show that they're right.", "quantities": [{"quantity": "the least kick that takes it off, in eV", "methods_and_checks": ["Molecular dynamics in r²SCAN in VASP, on few k-points, with each threshold found to within 3%. Where surfaces are compared, each has one site, chosen for its few bonds to the host, and beside a foreign atom if any is. It needn't be the easiest site. A group's atoms all get the same velocity, and the threshold for a recoil of just one of them could be quite different. A sample was searched again in other functionals. Three thresholds in r²SCAN were checked against electron-beam damage. A threshold's largest part is the energy to free an atom, which was checked by 24 elements' cohesive energies, without zero-point or spin–orbit terms. In r²SCAN those are a mean of 0.36 eV (6%) off, and the differences between elements 0.51 eV (25%), of which 94% have the right sign. The three thresholds meet the marks that were set beforehand, but those differences miss theirs, of 20%, so a comparison between elemental solids is rough."], "members": [{"member": "H replaced by Br: SiBr from atom 56, with 3 bonds to Si", "note": "Si leaves. A weaker kick tears the group apart, so this doesn't show how strongly its leading atom is held. Its own record lists doubts.", "r²SCAN": 16.0}, {"member": "H replaced by Cl: SiCl from atom 54, with 3 bonds to Si", "r²SCAN": 8.63}, {"member": "H replaced by F: SiF from atom 54, with 3 bonds to Si", "r²SCAN": 7.26}, {"member": "H replaced by I: SiI from atom 54, with 3 bonds to Si", "note": "Si leaves. A weaker kick tears the group apart, so this doesn't show how strongly its leading atom is held. Its own record lists doubts.", "r²SCAN": 28.4}, {"member": "added H: SiH₃ from atom 52, with 1 bond to Si", "r²SCAN": 3.79}, {"member": "added HCl: SiCl₃ from atom 55, with 1 bond to Si", "note": "SiCl₃(SiH₂) leaves.", "r²SCAN": 5.79}, {"member": "added HF: SiF₃ from atom 58, with 1 bond to Si", "note": "SiF₃(SiH₂) leaves. After a weaker kick it comes back while moving fast sideways, and might then bounce off.", "r²SCAN": 6.02}]}, {"quantity": "the frozen removal energy, in eV", "methods_and_checks": ["In VASP, on few k-points. The energy to take the kicked atoms far away with every atom frozen, theirs and the slab's, as single points on the r²SCAN structure. The slab and the free atoms are each neutral, and each the lowest that a few starting spins led to. The other methods start from r²SCAN's electronic states, and only rVV10 has long-range dispersion. Nothing relaxes, so it's more than a desorption energy. It can't be measured."], "members": [{"member": "H replaced by Br: SiBr from atom 56, with 3 bonds to Si", "note": "Its own record lists doubts.", "r²SCAN": 6.15, "r²SCAN+rVV10": 6.46, "PBEsol": 5.98, "RPBE": 5.06, "HSE06": 6.23}, {"member": "H replaced by Cl: SiCl from atom 54, with 3 bonds to Si", "r²SCAN": 6.21, "r²SCAN+rVV10": 6.48, "PBEsol": 6.03, "RPBE": 5.21, "HSE06": 6.31}, {"member": "H replaced by F: SiF from atom 54, with 3 bonds to Si", "r²SCAN": 6.17, "r²SCAN+rVV10": 6.36, "PBEsol": 5.99, "RPBE": 5.29, "HSE06": 6.3}, {"member": "H replaced by I: SiI from atom 54, with 3 bonds to Si", "note": "Its own record lists doubts.", "r²SCAN": 5.98, "r²SCAN+rVV10": 6.35, "PBEsol": 5.9, "RPBE": 4.81, "HSE06": 6.08}, {"member": "added H: SiH₃ from atom 52, with 1 bond to Si", "r²SCAN": 2.92, "r²SCAN+rVV10": 3.08, "PBEsol": 3.07, "RPBE": 2.63, "HSE06": 2.95}, {"member": "added HCl: SiCl₃ from atom 55, with 1 bond to Si", "r²SCAN": 3.09, "r²SCAN+rVV10": 3.39, "PBEsol": 3.21, "RPBE": 2.62, "HSE06": 3.05}, {"member": "added HF: SiF₃ from atom 58, with 1 bond to Si", "r²SCAN": 3.37, "r²SCAN+rVV10": 3.54, "PBEsol": 3.48, "RPBE": 3.0, "HSE06": 3.35}], "agreement": {"margin": 0.1, "all methods": {"on_each_member's_sign": {"agree": 7, "disagree": 0}, "on_each_pair's_order": {"agree": 15, "disagree": 0, "too_close_to_tell": 6}}, "r²SCAN+rVV10 against r²SCAN": {"on_each_member's_sign": {"agree": 7, "disagree": 0}, "on_each_pair's_order": {"agree": 17, "disagree": 0, "too_close_to_tell": 4}, "mean_difference": 0.253, "mean_absolute_difference_as_percent_of_the_mean_size": 5.2, "mean_absolute_difference_in_changes_between_members_as_percent_of_their_mean_size": 5.4}, "PBEsol against r²SCAN": {"on_each_member's_sign": {"agree": 7, "disagree": 0}, "on_each_pair's_order": {"agree": 16, "disagree": 0, "too_close_to_tell": 5}, "mean_difference": -0.0329, "mean_absolute_difference_as_percent_of_the_mean_size": 2.9, "mean_absolute_difference_in_changes_between_members_as_percent_of_their_mean_size": 9.9}, "RPBE against r²SCAN": {"on_each_member's_sign": {"agree": 7, "disagree": 0}, "on_each_pair's_order": {"agree": 17, "disagree": 0, "too_close_to_tell": 4}, "mean_difference": -0.753, "mean_absolute_difference_as_percent_of_the_mean_size": 15.6, "mean_absolute_difference_in_changes_between_members_as_percent_of_their_mean_size": 24.5}, "HSE06 against r²SCAN": {"on_each_member's_sign": {"agree": 7, "disagree": 0}, "on_each_pair's_order": {"agree": 17, "disagree": 0, "too_close_to_tell": 4}, "mean_difference": 0.0543, "mean_absolute_difference_as_percent_of_the_mean_size": 1.5, "mean_absolute_difference_in_changes_between_members_as_percent_of_their_mean_size": 4.4}}}]}